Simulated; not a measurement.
{"molecule": "SnCl3(NEt2)", "what": "The cross section and rate for the ionisation of trichloro(diethylamido)tin by electrons, with its polarisability, in the gas", "formula": "C4H10Cl3NSn", "ligands": {"NEt2": "diethylamido"}, "about": "Each species is calculated as one molecule in vacuum, in its lowest form found. Molecules are chosen to fill series, and some have never been made.", "series": ["The ions of MCl3(NEt2), in the gas", "The ions of Sn(NEt2)X3, in the gas", "The ions of SnCl3X, in the gas"], "method": {"structure": "The lowest form found of the neutral, a singlet, from starts that the learned potential OrbMol-v2 proposed. It was relaxed in ωB97X-D3(BJ), in PySCF.", "cross_section": "The binary-encounter-Bethe (BEB) model of Kim and Rudd (Phys. Rev. A 50, 3954), a formula with no fitted constant, on the binding and kinetic energies of Hartree–Fock orbitals from PySCF 2.15.1. Those are in def2-TZVP. The level with the largest share (97%) of the orbital that ωB97X-D3(BJ)'s ion lacks is moved to ωB97M-V's vertical ionisation energy, as is any that lies above that, and the others keep Hartree–Fock's energies, which are often too deep. The rates depend strongly on those levels, so they're rougher than the peak. It's the total over all the ions that a collision gives, but leaves out excitation followed by autoionisation. Orbitals of like energies are listed together. Atoms beyond Ne have that basis uncontracted, and SBKJC core potentials, after Huo and Kim (Chem. Phys. Lett. 319, 576). Ionisation from those cores is left out.", "on_G₀W₀'s_levels": "The same sum, on ωB97X-D3(BJ)'s orbitals in that basis, with their binding energies from PySCF's G₀W₀ (density-fitted, by analytic continuation), and with no level moved. Each estimates a band of the photoelectron spectrum, without spin–orbit coupling, though beyond about 20 eV a real band often breaks up into satellites. Levels that DFT puts deeper than 40 eV only keep DFT's energies, and are marked so. A level's make-up is Löwdin's, in the free atoms' orbitals.", "dipole_and_polarisability": "ωB97M-V without its VV10 term, in PySCF, with all electrons in x2c-TZVPPall and diffuse functions. The polarisability is the electronic part alone, from the dipole in small static fields."}, "checks_against_measurements": ["On 13 measured peak cross sections of main-group molecules (etchants, CO2 and halides of Si, Ga, Ge and Sn), BEB on Hartree–Fock's levels is off by a mean of 1.54 Å² (20.6%), and it misses the limits that were set beforehand (20% in values, 50% in their differences, and 85% of those with the right sign). Its mean signed error is -9.8%, and its largest is 3.71 Å². Its differences between related molecules are 38% off, and 10 of the 11 that are clearly not zero have the right sign. On those 13, BEB on G₀W₀'s levels is off by 22.7%, and misses the limits too. On 7 more (alcohols, oxides of nitrogen and C2H2), which are too few to judge, the two are off by 12.5% and 20.6%, or 16.1% and 19.5% with a rough value for SiMe4.", "The rates, and the cross sections away from the peak, aren't checked.", "On 240 measured photoelectron bands up to 20 eV, of 50 small closed-shell molecules with no metal (matched in order), G₀W₀ is off by a mean of 0.24 eV (1.6%) and at most 1.0 eV, which passes the limit of 3% that was set beforehand. On 58 measured first bands of closed shells, many with heavy atoms, G₀W₀ is off by a mean of 0.15 eV (1.3%) and at most 0.5 eV, which passes the limit of 3% that was set beforehand. Radicals' aren't checked.", "On 16 measured polarisabilities (of hydrides, halides, three metallocenes and OsO4), ωB97M-V is off by a mean of 0.31 Å³ (3.6%), which passes the limit of 6% that was set beforehand, as do its trends. It had no case like this one, so this counts as unchecked."], "vertical_ionisation_energy_eV": {"ωB97M-V": 8.79, "PBE0-D3(BJ)": 8.62, "r²SCAN-D4": 8.52, "B2GP-PLYP-D3(BJ)": 8.81}, "Hartree–Fock_orbitals_[binding_eV,kinetic_eV,electrons]": [[10.3, 42.0, 2, "moved to the ionisation energy"], [12.4, 31.6, 2], [12.7, 24.2, 6], [13.1, 23.4, 4], [13.5, 28.8, 2], [13.8, 27.4, 2], [13.9, 31.8, 2], [14.4, 22.4, 2], [14.5, 25.8, 4], [15.1, 29.1, 4], [15.9, 29.5, 2], [17.1, 22.2, 2], [17.4, 26.5, 2], [17.8, 28.2, 2], [18.6, 24.6, 2], [22.2, 33.2, 2], [23.6, 35.8, 2], [26.6, 38.6, 2], [28.5, 35.9, 2], [29.4, 14.7, 4], [30.1, 13.6, 2], [33.1, 44.3, 2], [306.2, 435.9, 8], [423.7, 602.0, 2]], "BEB_cross_section_Å²": {"10 eV": 0.184, "12 eV": 0.492, "15 eV": 2.37, "20 eV": 7.93, "30 eV": 16.0, "50 eV": 22.8, "70 eV": 24.2, "100 eV": 23.5, "200 eV": 18.5, "500 eV": 10.7, "1000 eV": 6.47}, "its_peak": {"eV": 74, "Å²": 24.3}, "BEB_rate_coefficient_for_Maxwellian_electrons_m³_per_s": {"kT = 2 eV": {"value": 4.2e-16, "with_the_methods'_highest_and_lowest_ionisation_energies": [4.2e-16, 4.7e-16]}, "kT = 3 eV": {"value": 3.8e-15, "with_the_methods'_highest_and_lowest_ionisation_energies": [3.8e-15, 4e-15]}, "kT = 5 eV": {"value": 2.8e-14, "with_the_methods'_highest_and_lowest_ionisation_energies": [2.8e-14, 2.8e-14]}, "kT = 10 eV": {"value": 1.6e-13, "with_the_methods'_highest_and_lowest_ionisation_energies": [1.6e-13, 1.6e-13]}}, "on_G₀W₀'s_levels": {"G₀W₀_levels_[binding_eV,kinetic_eV,electrons,make-up]": [[9.2, 43.3, 2, "67% N 2p"], [11.6, 31.4, 2, "53% Cl 3p"], [11.8, 24.6, 6, "96% Cl 3p"], [12.2, 23.8, 4, "90% Cl 3p"], [12.7, 29.1, 2, "36% C 2p, 30% H 1s"], [13.0, 27.4, 2, "33% C 2p, 31% Cl 3p"], [13.1, 32.6, 2, "48% C 2p, 26% H 1s"], [13.6, 23.4, 4, "68% Cl 3p"], [13.6, 29.4, 2, "52% C 2p, 29% H 1s"], [14.1, 29.4, 4, "51% C 2p, 25% H 1s"], [14.8, 30.1, 2, "57% C 2p, 22% H 1s"], [16.0, 23.8, 2, "42% C 2p, 22% Cl 3p"], [16.3, 27.5, 4, "55% C 2p, 21% H 1s"], [17.2, 25.2, 2, "25% C 2p, 22% Cl 3p"], [19.9, 32.6, 2, "25% H 1s, 23% C 2p"], [21.1, 36.8, 2, "37% C 2s, 32% H 1s"], [23.4, 39.6, 2, "43% C 2s, 27% H 1s"], [24.8, 14.9, 4, "88% Cl 3s"], [24.9, 36.8, 2, "56% C 2s, 24% H 1s"], [25.5, 13.8, 2, "79% Cl 3s"], [28.1, 44.5, 2, "40% N 2s, 28% C 2s"], [280.2, 435.5, 8, "99% C 1s", "DFT's"], [392.6, 601.4, 2, "100% N 1s", "DFT's"]], "BEB_cross_section_Å²": {"10 eV": 0.113, "12 eV": 0.473, "15 eV": 3.47, "20 eV": 9.92, "30 eV": 19.0, "50 eV": 26.1, "70 eV": 27.4, "100 eV": 26.3, "200 eV": 20.4, "500 eV": 11.7, "1000 eV": 7.05}, "its_peak": {"eV": 70, "Å²": 27.4}, "BEB_rate_coefficient_for_Maxwellian_electrons_m³_per_s": {"kT = 2 eV": 5.2e-16, "kT = 3 eV": 4.8e-15, "kT = 5 eV": 3.4e-14, "kT = 10 eV": 1.9e-13}, "agreement": "Its first level, at 9.15 eV, is 4% above ωB97M-V's vertical ionisation energy. Its peak is 13% above that on Hartree–Fock's levels, and its rate at kT = 3 eV is 27% above theirs."}, "in_ωB97M-V": {"dipole_moment_D": 3.36, "mean_polarisability_Å³": 20.2}, "atoms_in_ωB97X-D3(BJ)_Å": "Sn 0.000 0.000 0.000; Cl -1.764 -1.374 -0.493; Cl -0.856 1.748 1.214; Cl 1.384 -1.205 1.393; C 2.491 2.425 -0.621; C 1.317 2.119 -1.550; N 0.917 0.711 -1.612; C 1.884 -0.181 -2.256; C 1.321 -1.580 -2.458; H 2.724 3.502 -0.634; H 3.401 1.881 -0.918; H 2.253 2.149 0.420; H 0.441 2.713 -1.246; H 1.558 2.432 -2.581; H 2.835 -0.244 -1.693; H 2.126 0.264 -3.238; H 0.369 -1.547 -3.009; H 2.033 -2.202 -3.020; H 1.147 -2.097 -1.499", "run_times": ["ωB97X-D3(BJ) relaxations of a neutral species, with its vibrations, and its single points in four functionals and with spin–orbit coupling, and its ions at that structure, its Hartree–Fock orbitals and its dipole in small fields, in PySCF (19 atoms): 1,589 s on 16 vCPUs (Intel Xeon).", "ωB97X-D3(BJ) single points of a neutral and its cation, with the neutral's Hartree–Fock orbitals and G0W0 levels, in PySCF (19 atoms): 197 s on 16 vCPUs (Intel Xeon)."]}